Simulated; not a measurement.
{"formula": "MgZnGeO4", "space_group": "P4_122", "property": "elastic stiffness", "method": {"name": "r²SCAN, from the stresses under strains of about 1% with the atoms relaxed, at 0 K", "program": "dft", "known_error": "In our tests of r²SCAN on semiconductors and insulators without moments, the bulk modulus was typically 6% from the measured one (167 crystals), and the shear modulus 4%, mostly too high (57)."}, "notes": ["The constants are the independent ones, in Voigt's notation, with x along a and y in the plane of a and b.", "The first three moduli are a polycrystal's, as Hill's means of Reuss's and Voigt's bounds, and they give the sound speeds and the Debye temperature. The hydrostatic bulk modulus is a single crystal's, in the limit of zero pressure. The minimum conductivity is Cahill's estimate of what vibrations alone would carry in the same solid fully disordered, at high temperature, and isn't the crystal's.", "An elastically stable crystal can still have unstable vibrations.", "The remaining notes are on the crystal's structure and ground state.", "The gap in r²SCAN is typically 20 to 30% too narrow, by our tests."], "structure": {"cell": {"a": 5.895, "c": 8.255}, "sites": [["Mg", "4a", 0, 0.2494, 0], ["Zn", "4c", 0.249, 0.249, 0.375], ["Ge", "4b", 0.5, 0.246, 0], ["O", "8d", 0.0327, 0.2676, 0.7504], ["O", "8d", 0.2679, 0.4812, 0.9809]], "relaxed_in": "r²SCAN", "starting_structure": "a calculated one from the Open Quantum Materials Database"}, "values": {"bulk_modulus_GPa": 179, "shear_modulus_GPa": 87.6, "young_modulus_GPa": 226, "poisson_ratio": 0.29, "elastically_stable": true, "elastic_constants_GPa": {"C11": 314, "C12": 87.0, "C13": 140, "C33": 248, "C44": 117, "C66": 59.2}, "density_g_per_cm3": 5.24, "hydrostatic_bulk_modulus_GPa": 179, "bulk_modulus_bounds_GPa": [179, 179], "shear_modulus_bounds_GPa": [82.5, 92.7], "universal_anisotropy_index": 0.62, "bulk_over_shear_modulus": 2.04, "young_moduli_along_x_y_z_GPa": [235, 235, 150], "linear_compressibilities_along_x_y_z_per_TPa": [1.79, 1.79, 2.01], "longitudinal_sound_speed_km_per_s": 7.51, "transverse_sound_speed_km_per_s": 4.09, "mean_sound_speed_km_per_s": 4.56, "debye_temperature_K": 625, "minimum_lattice_thermal_conductivity_W_per_m_K": 1.9}, "ground_state": {"method": "r²SCAN", "program": "dft", "energy_above_hull_meV_per_atom": 0, "magnetic_order": "none"}, "run_times": {"this_property": ["r²SCAN relaxation in a fixed cell for the elastic constants, 5 runs (28 atoms, 64 k-points): from 11 s (2 steps) to 30 s (4 steps) on 16 vCPUs (AMD EPYC), summing to 2.0 min."]}}